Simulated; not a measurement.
{"formula": "Ti3Nb3Sn2", "space_group": "R32", "property": "a calculation that gave no result", "of": {"calculation": "magnetocrystalline anisotropy", "settings": {"functional": "r2SCAN", "self-consistent": false}}, "method": {"name": "magnetocrystalline anisotropy, for the crystal as relaxed in r²SCAN", "program": "dft"}, "caution": "The crystal's structure or ground state is in some doubt; see the notes after the results.", "structure": {"cell": {"a": 7.444, "c": 9.146}, "sites": [["Ti", "9d", 0.7417, 0, 0], ["Nb", "9e", 0.2428, 0, 0.5], ["Sn", "6c", 0, 0, 0.2443]], "relaxed_in": "r²SCAN", "starting_structure": "a calculated one from the Materials Project"}, "ground_state": {"method": "r²SCAN", "program": "dft", "energy_above_hull_meV_per_atom": 44, "magnetic_order": "ferromagnetic"}, "notes_on_the_results": {"notes": ["The anisotropy is not settled, since the spins' response to spin–orbit coupling could not be solved.", "The remaining notes are on the crystal's structure and ground state.", "DFT often gives a metal weak moments that the real one lacks, so this one's may not be real."]}, "run_times": {"this_calculation": ["r²SCAN single point with force-theorem magnetic anisotropy, stopped by an error (8 atoms, 256 k-points, spin-polarised): 31 s on 16 vCPUs (AMD EPYC)."]}}